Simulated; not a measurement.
{"formula": "Tl3CuNb2Se12", "space_group": "P2_1/c", "property": "the gap and the moments in a hybrid functional", "method": {"name": "a hybrid functional, starting from the crystal as relaxed in r²SCAN+rVV10", "program": "dft", "settings": {"hybrid": "r2SCAN0"}, "run_in": "r²SCAN0", "as_run": ["The DFT code calculated the crystal as relaxed in r²SCAN+rVV10, with no atom moved, in r²SCAN0, which has 25% exact exchange at every range, with the rest of exchange and correlation from r²SCAN."], "in_general": "Bands and any moments are made self-consistent in the hybrid from the ground state's magnetic order, with atoms held and without spin–orbit coupling. The less a crystal screens, the more exact exchange it needs. In our tests against 125 nonmagnetic solids' measured gaps, HSE06 was mostly nearer where PBE0 gave under 5 eV, which averaged 0.5 too wide. PBE0 was nearer above. Beyond 6.5 eV both fell short. The DFT code gives the levels and the moments, and our own scripts find the band edges among them.", "caveats": ["Spin–orbit coupling, which is left out, may narrow this gap. In our tests on 202 insulators with thallium, pooled over methods from PBE and r²SCAN to hybrids and G₀W₀, it took 0.15 eV off the gap in the median, and up to 1.0."]}, "notes": ["The DFT code calculated the crystal as relaxed in r²SCAN+rVV10, with no atom moved, in r²SCAN0, which has 25% exact exchange at every range, with the rest of exchange and correlation from r²SCAN."], "structure": {"cell": {"a": 9.583, "b": 13.257, "c": 16.919, "beta": 117.73}, "sites": [["Tl", "4e", 0.1108, 0.0908, 0.2341], ["Tl", "4e", 0.2436, 0.5778, 0.9962], ["Tl", "4e", 0.3287, 0.1175, 0.8513], ["Cu", "4e", 0.1073, 0.188, 0.4279], ["Nb", "4e", 0.216, 0.7251, 0.2212], ["Nb", "4e", 0.4083, 0.2235, 0.5839], ["Se", "4e", 0.0032, 0.6407, 0.6309], ["Se", "4e", 0.0007, 0.1116, 0.0167], ["Se", "4e", 0.0615, 0.7059, 0.7992], ["Se", "4e", 0.0824, 0.564, 0.1585], ["Se", "4e", 0.1276, 0.2285, 0.573], ["Se", "4e", 0.3325, 0.7209, 0.6189], ["Se", "4e", 0.3512, 0.6587, 0.3947], ["Se", "4e", 0.3626, 0.6019, 0.8239], ["Se", "4e", 0.3606, 0.158, 0.4379], ["Se", "4e", 0.394, 0.0834, 0.0632], ["Se", "4e", 0.3895, 0.0662, 0.6698], ["Se", "4e", 0.4964, 0.6784, 0.2456]], "relaxed_in": "r²SCAN+rVV10", "starting_structure": "a measured one from the Crystallography Open Database"}, "values": {"band_gap_by_r²SCAN0_in_eV": 2.48}, "notes_on_the_results": {"notes": ["Band gap (r²SCAN0): 2.48 eV, indirect, from a point near k = (0, 0.33, 0) to a point near k = (0.5, 0.45, 0). The least direct gap is 2.50 eV, at Γ. Spin–orbit coupling, which is left out, may narrow this gap. In our tests on 202 insulators with thallium, pooled over methods from PBE and r²SCAN to hybrids and G₀W₀, it took 0.15 eV off the gap in the median, and up to 1.0. r²SCAN+rVV10's own gap is 1.16 eV, and its least direct gap is 1.18 eV. Here k is in the reciprocal axes of the conventional cell."]}, "run_times": {"this_calculation": ["r²SCAN0 single point with band energies (72 atoms, 2 k-points, bands at 3 k-points): 6.3 min on 32 vCPUs (Intel Xeon)."]}}